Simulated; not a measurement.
{"formula": "ZnMn3(P2O7)2", "space_group": "P2_1/c", "property": "band gap", "method": {"name": "HSE06, without phonons or spin–orbit coupling", "program": "dft"}, "notes": ["The least direct gap is taken within one spin.", "Excitations within a partly filled d shell can absorb light far below this gap.", "Coordinates of k are in the reciprocal axes of the conventional cell.", "The remaining notes are on the crystal's structure and ground state.", "r²SCAN+U can choose the wrong magnetic order, or give one to a crystal that really has none."], "caution": "The crystal's structure or ground state is in some doubt; see the notes after the results.", "structure": {"cell": {"a": 7.498, "b": 7.337, "c": 9.896, "beta": 114.27}, "sites": [["Zn", "2a", 0, 0, 0], ["Mn", "2b", 0.5, 0, 0], ["Mn", "4e", 0.3099, 0.1196, 0.4748], ["P", "4e", 0.0925, 0.1036, 0.6946], ["P", "4e", 0.3521, 0.706, 0.1808], ["O", "4e", 0.114, 0.5666, 0.8272], ["O", "4e", 0.1245, 0.2518, 0.5988], ["O", "4e", 0.1607, 0.5836, 0.1453], ["O", "4e", 0.2259, 0.1272, 0.8602], ["O", "4e", 0.277, 0.6156, 0.5978], ["O", "4e", 0.4706, 0.601, 0.1132], ["O", "4e", 0.4572, 0.7172, 0.3483]], "relaxed_in": "r²SCAN+U (U = 1.7 eV on Mn)", "starting_structure": "a calculated one from the Materials Project"}, "values": {"band_gap_eV": 4.48, "gap_type": "indirect", "valence_top_at": "zone-boundary point k = (0.5, 0, 0)", "conduction_bottom_at": "Γ", "least_direct_gap_eV": 4.51, "least_direct_gap_at": "Γ", "sizes_of_the_largest_moments_within_atomic_spheres_μB": {"Mn": 4.25}}, "ground_state": {"method": "r²SCAN+U", "program": "dft", "energy_above_hull_meV_per_atom": 60, "band_gap_eV": 3.38, "magnetic_order": "ferrimagnetic", "kind_of_order_is_decided_in_this_method": false}, "notes_on_the_results": {"notes": ["Both edges belong to the majority spin.", "The remaining notes are on the crystal's structure and ground state.", "The magnetic order is undecided, since the lowest states are too close to rank with confidence."], "on_the_method": {"known_error": "We have no test on such salts of divalent manganese, and in our tests on ten ionic halides without moments, to which it gave 4 to 6 eV, HSE06 was 1.1 to 2.6 eV narrower than the measured band gap."}}, "run_times": {"this_property": ["HSE06 single point with band energies (44 atoms, 12 k-points, bands at 6 k-points, spin-polarised): 71 s on 16 vCPUs (AMD EPYC)."]}}